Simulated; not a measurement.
{"formula": "Sr6Au3Zn", "space_group": "P2_1/m", "property": "Bader charges", "method": {"name": "r²SCAN, with Bader's analysis of the density", "program": "our DFT code", "known_error": "In our tests on over 100 crystals, our DFT code's and VASP's mean charges of an element differed by 0.01 e in the median, and by about 0.3 e at most, in perchlorates, where our DFT code's match a calculation with all the electrons."}, "notes": ["Sites are numbered by element in the order of the structure's list, and are given only where an element's atoms differ by 0.05 e or more.", "A Bader charge is not an oxidation state: in a salt it's usually smaller, and in an alloy it also counts how the atoms share the space.", "Our own script averages the atoms' charges, and gives any maximum of the density on a bond between two like atoms of a non-metal or metalloid to those atoms.", "Electrons between the atoms, as in an electride, count as an atom's unless the density has a maximum there.", "The values leave out spin–orbit coupling."], "values": {"mean_charges_e": {"Sr": 1.18, "Au": -1.88, "Zn": -1.45}, "charges_of_unlike_sites_e": {"Sr1": 1.11, "Sr2": 1.16, "Sr3": 1.2, "Sr4": 1.3, "Sr5": 1.17, "Sr6": 1.14, "Au1": -2.03, "Au2": -1.51, "Au3": -2.1}, "mean_basin_volumes_Å3": {"Sr": 27.0, "Au": 49.9, "Zn": 44.1}}, "structure": {"cell": {"a": 11.745, "b": 4.533, "c": 14.41, "beta": 111.81}, "sites": [["Sr", "2e", 0.0149, 0.25, 0.3902], ["Sr", "2e", 0.0637, 0.25, 0.9074], ["Sr", "2e", 0.3893, 0.25, 0.5799], ["Sr", "2e", 0.6589, 0.25, 0.9075], ["Sr", "2e", 0.6596, 0.25, 0.1956], ["Sr", "2e", 0.7491, 0.25, 0.6776], ["Au", "2e", 0.1636, 0.25, 0.1539], ["Au", "2e", 0.4116, 0.25, 0.9696], ["Au", "2e", 0.809, 0.25, 0.4774], ["Zn", "2e", 0.4151, 0.25, 0.2725]], "relaxed_in": "r²SCAN", "starting_structure": "a calculated one from the Alexandria database"}, "ground_state": {"method": "r²SCAN", "program": "our DFT code", "energy_above_hull_meV_per_atom": 62, "magnetic_order": "none"}, "run_times": {"this_property": ["Our DFT code, r²SCAN single point with Bader charges (20 atoms, 140 k-points): 83 s on 16 vCPUs (Intel Xeon)."]}}